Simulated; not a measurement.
{"formula": "C11H12N4O8Zn2", "space_group": "P-1", "property": "band gap under pressure", "method": {"name": "r²SCAN+rVV10, from cells of slightly less and more volume with the shape and atoms relaxed, at 0 K", "program": "dft", "known_error": "In our tests of r²SCAN on nine mostly stiff crystals without moments, the gap's dE/d ln V was on average 1.0 eV from the measured one and its dE/dP 7 meV per GPa, though a soft crystal's error per GPa can be many times that."}, "notes": ["The remaining notes are on the crystal's structure and ground state.", "The gap in r²SCAN+rVV10 is typically 20 to 30% too narrow, by our tests."], "caution": "Some of these results are doubtful; see the notes after them.", "values": {"gap_slope_with_pressure_meV_per_GPa": 4.3, "gap_slope_with_log_volume_eV": -0.07, "least_direct_gap_slope_with_log_volume_eV": -0.43, "hydrostatic_bulk_modulus_GPa": 17.3}, "structure": {"cell": {"a": 7.558, "b": 8.7, "c": 11.013, "alpha": 80.48, "beta": 83.75, "gamma": 74.58}, "sites": [["Zn", "2i", 0.02, 0.2987, 0.3075], ["Zn", "2i", 0.1127, 0.0269, 0.6015], ["C", "2i", 0.0059, 0.9244, 0.9923], ["C", "2i", -0.004, 0.6212, 0.3669], ["C", "2i", 0.0391, 0.8727, 0.8685], ["C", "2i", 0.2209, 0.71, 0.2758], ["C", "2i", 0.2481, 0.5508, 0.2583], ["C", "2i", 0.3468, 0.2188, 0.8852], ["C", "2i", 0.3387, 0.6817, 0.5634], ["C", "2i", 0.3578, 0.7932, 0.2311], ["C", "2i", 0.4669, 0.4564, 0.8569], ["C", "2i", 0.4258, 0.2963, 0.1911], ["C", "2i", 0.4892, 0.5792, 0.494], ["O", "2i", 0.0364, 0.2373, 0.1443], ["O", "2i", 0.1331, 0.9409, 0.7866], ["O", "2i", 0.0971, 0.0926, 0.4129], ["O", "2i", 0.232, 0.6115, 0.634], ["O", "2i", 0.3283, 0.8305, 0.5468], ["O", "2i", 0.3332, 0.5239, 0.9177], ["O", "2i", 0.3568, 0.114, 0.6033], ["O", "2i", 0.359, 0.9311, 0.2482], ["N", "2i", 0.0573, 0.7527, 0.3473], ["N", "2i", 0.1062, 0.4933, 0.3153], ["N", "2i", 0.4004, 0.4666, 0.1986], ["N", "2i", 0.4945, 0.296, 0.8366], ["H", "2i", 0.0185, 0.1635, 0.93], ["H", "2i", 0.1322, 0.386, 0.5825], ["H", "2i", 0.2004, 0.0268, 0.3674], ["H", "2i", 0.255, 0.2934, 0.9473], ["H", "2i", 0.27, 0.2075, 0.8101], ["H", "2i", 0.3262, 0.2799, 0.1333], ["H", "2i", 0.4041, 0.0988, 0.9334], ["H", "2i", 0.4302, 0.0759, 0.6751], ["H", "2i", 0.4195, 0.3632, 0.5686], ["H", "2i", 0.4508, 0.1216, 0.5357], ["H", "2i", 0.4351, 0.7502, 0.8468], ["H", "2i", 0.4095, 0.2318, 0.2839]], "relaxed_in": "r²SCAN+rVV10", "starting_structure": "a measured one from the Crystallography Open Database"}, "ground_state": {"method": "r²SCAN+rVV10", "program": "dft", "energy_above_hull_meV_per_atom": 159, "band_gap_eV": 2.37, "magnetic_order": "none"}, "notes_on_the_results": {"notes": ["With 2% less and more volume (steps of 0.02 in ln V), and the shape and atoms relaxed, the pressure changes by +0.37 and −0.32 GPa, which is a bulk modulus of 17.3 GPa. Each 1% of volume changes a by 0.10%, b by 0.09% and c by 0.68%, and the angles too.", "The r²SCAN+rVV10 gap changes by +2 meV when squeezed and by −1 meV when stretched, so dE/d ln V is −0.07 eV and dE/dP is 4.3 meV per GPa.", "The least direct gap changes by +12 meV when squeezed and by −5 meV when stretched, so its dE/d ln V is −0.43 eV and its dE/dP is 24.9 meV per GPa. The two sides differ, so that slope is rough.", "A slope of under 1 eV in the volume is within the method's error, so even its sign is unsure.", "The remaining notes are on the crystal's structure and ground state.", "Its volume ends 7% smaller than in the measured structure from which it began."]}, "run_times": {"this_property": ["r²SCAN+rVV10 relaxation in a fixed cell, 11 runs (74 atoms, 60 k-points): from 39 s (4 steps) to 5.1 min (10 steps) on 16 vCPUs, summing to 23 min.", "r²SCAN+rVV10 single point with band energies, 3 runs (74 atoms, 18 k-points, bands at 39 k-points): 15 to 25 s each on 16 vCPUs (AMD EPYC), summing to 60 s.", "Together these used 6.4 vCPU-hours."]}}